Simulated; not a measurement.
{"formula": "CsHBr2", "space_group": "I4/mcm", "property": "band gap", "method": {"name": "HSE06, without phonons or spin–orbit coupling, but for the values that name the coupling", "program": "dft"}, "notes": ["The change that spin–orbit coupling makes to the gap is from HSE06 made self-consistent with it."], "caution": "The crystal's structure or ground state is in some doubt; see the notes after the results.", "structure": {"cell": {"a": 7.672, "c": 9.067}, "sites": [["Cs", "4a", 0, 0, 0.25], ["H", "4d", 0, 0.5, 0], ["Br", "8h", 0.1569, 0.6569, 0]], "relaxed_in": "r²SCAN+rVV10", "starting_structure": "a calculated one, made by putting other elements into a structure from the Materials Project or the Crystallography Open Database and relaxing it with the learned potential PET-OMat"}, "values": {"band_gap_eV": 5.83, "gap_type": "direct", "valence_top_at": "Γ", "conduction_bottom_at": "Γ", "least_direct_gap_eV": 5.83, "band_gap_with_spin_orbit_eV": 5.64, "least_direct_gap_with_spin_orbit_eV": 5.64}, "ground_state": {"method": "r²SCAN+rVV10", "program": "dft", "energy_above_hull_meV_per_atom": 5, "band_gap_eV": 5.23, "magnetic_order": "none"}, "notes_on_the_results": {"notes": ["The remaining notes are on the crystal's structure and ground state.", "The crystal lies 5 meV per atom above another structure of this formula, one from our own calculations in space group Pnma."], "on_the_method": {"known_error": "In our tests on ten ionic halides to which it gave 4 to 6 eV, HSE06 was 1.1 to 2.6 eV narrower than the measured band gap."}}, "run_times": {"this_property": ["HSE06 single point with band energies (8 atoms, 3×3×3 k-mesh, bands at 4 k-points): 10 s on 16 vCPUs (Intel Xeon).", "r²SCAN+SOC single point with band energies (8 atoms, 3×3×3 k-mesh, with a search for the band edges over many further k-points): 8 s on 16 vCPUs (Intel Xeon).", "HSE06+SOC single point (8 atoms, 3×3×3 k-mesh): 16 s on 16 vCPUs (AMD EPYC).", "r²SCAN single point, 2 runs (8 atoms): 5 s (45 k-points) and 6 s (144 k-points) on 4 vCPUs (Intel Xeon).", "r²SCAN single point with band energies, 2 runs (8 atoms, 45 k-points): 5 s (bands at 4 k-points) and 7 s (bands at 37 k-points) on 4 vCPUs (AMD EPYC).", "Together these used 11 vCPU-minutes."]}}